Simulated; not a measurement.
{"material": "amorphous SiO₂/largely crystalline HfO₂ with an oxide layer of 75% Ca and 25% Mg", "family": "dipole layers between amorphous silica and largely crystalline hafnia", "design": {"dopant": "Ca", "codopant": "Mg", "share": 25}, "added_cations_1e14_per_cm2": {"Ca": 5.44, "Mg": 1.81}, "method": "Learned potentials made this structure. NEP89 quenched the two films, and PET-MAD relaxed them, and then, with every mass set to 25 u, melted the middle of the stack at 5000 K, held it at 3200 K for 4.5 ps, cooled it to 1400 K in 9 ps and then to 100 K, and relaxed it. r²SCAN at 500 eV (PAW, Γ point, dipole correction) then relaxed it for up to 12 steps, towards 0.12 eV/Å. Atoms tagged 0 stayed where the potentials put them, and those tagged 2 moved as one body. The undoped stacks' and crystalline oxides' values were calculated beforehand in the DFT code, with the same PAW files. A threshold shift is the vacuum step of a blank, which is the same stack with a layer of HfO₂, less this stack's.", "check_against_measurements": "This method missed its check: for six elements, differences between mean shifts were 0.32 V off, where 0.25 was allowed and predicting no change gives 0.44. That supports a large change's direction, and not its size. The other quantities are unchecked. No measured shift was compared for Ca.", "limits": "There is no silicon channel, gate metal or fixed charge, and the layer was put at the interface by hand. The potentials have no explicit long-range electrostatics. PET-MAD's energies favour large dipoles more than r²SCAN's do, so it probably exaggerates differences between layers. The slab's free faces can set its gap. The melt's height is fixed by an assumed volume for each oxide, which the added thickness mostly repeats.", "note": "This is one small glass. Its step scatters from glass to glass by 0.6 to 1.2 V, depending on the layer, so only the mean of many is a prediction. A state's shares are as the DFT code divides it among the atoms, and another division would give other shares.", "zero_of_the_shifts": "The blank only adds HfO₂ to HfO₂, which should shift nothing, yet its vacuum step lies 0.26 ± 0.05 V from that of the stack with no layer, for an unknown cause. So the zero of these shifts is unsure by about that much, and those from the blank were mostly more negative than the measured ones.", "threshold_shift_of_all_cells_V": {"mean": -0.756, "standard_error": 0.079, "cells": 127, "mean_from_the_stack_with_no_layer": -0.495}, "r2SCAN": {"vacuum_step_hafnia_less_silica_eV": -0.381, "slab_gap_eV": 4.355, "highest_filled_state_shares": {"O": 0.95, "Si": 0.0, "Hf": 0.04, "Mg": 0.0, "Ca": 0.0}, "lowest_empty_state_shares": {"O": 0.65, "Si": 0.21, "Hf": 0.05, "Mg": 0.01, "Ca": 0.09}, "threshold_shift_V": -1.169, "largest_force_left_eV_per_angstrom": 0.109, "dopants": {"Ca": {"effective_coordination_number": 4.28, "oxygen_bond_angstrom": 2.324, "share_of_its_oxygens_on_Si": 0.57, "share_of_its_oxygens_on_Hf": 0.52}, "Mg": {"effective_coordination_number": 4.38, "oxygen_bond_angstrom": 1.978, "share_of_its_oxygens_on_Si": 0.44, "share_of_its_oxygens_on_Hf": 0.78}}, "Si_O_Si_bridges": 41, "oxygens_on_one_Si": 14, "O_O_bonds": 0}, "structure_from_the_learned_potentials": {"cell_angstrom": [10.5, 10.5, 29.0], "elements": "O O Si O O O O O O O Si O O O Si Si O O Si Si O O Si Si O O Si O Si Si O Si Si Si Si Si O Si Si O Si O Si O O O O O Si O O O O O O Si O O O O O O O Si O O Si O O O O O Hf O O Hf O O O O O Hf Hf Hf O Hf O O O O Hf O O O Hf O O Hf Hf O O O O O O O Hf O O O Hf Hf Hf O O O O O O O O Hf O O O Hf Hf Hf O Hf O Hf O O Hf O O O O Hf Hf Hf O O Mg O O Ca O O Ca Ca O O Ca Ca O O Mg Ca", "tags": "0101110100101101000010010111110001110000000001010000111101111101111110002112122122111122222122111122112112122111211221212211211212222112112212211111111111111111", "positions_angstrom": [[8.918, 8.432, 8.622], [3.359, 0.198, 12.535], [9.775, 1.052, 7.389], [7.912, 10.229, 10.334], [0.297, 9.913, 13.507], [4.761, 8.633, 11.795], [4.837, 8.443, 8.22], [9.816, 8.619, 11.168], [6.283, 1.078, 8.836], [0.777, 1.049, 6.801], [4.41, 6.146, 13.616], [5.702, 6.305, 5.792], [0.712, 0.392, 11.248], [5.056, 6.64, 10.243], [7.134, 6.383, 6.664], [6.948, 3.397, 16.318], [3.78, 4.45, 5.537], [2.109, 9.531, 5.676], [1.842, 8.138, 6.518], [5.511, 2.351, 8.19], [3.268, 7.259, 13.81], [2.535, 3.349, 7.491], [4.111, 5.93, 6.188], [8.784, 3.495, 10.722], [6.579, 3.515, 7.968], [1.892, 8.598, 11.795], [0.433, 1.51, 10.126], [4.17, 2.646, 12.258], [0.456, 9.452, 11.995], [8.491, 8.737, 10.193], [4.159, 5.885, 7.812], [8.142, 3.76, 7.69], [2.794, 3.078, 9.06], [10.449, 6.306, 15.416], [4.734, 1.158, 12.624], [3.114, 3.84, 11.938], [8.94, 2.442, 7.089], [2.239, 0.499, 6.374], [9.228, 8.556, 7.032], [8.087, 7.658, 6.262], [5.133, 6.892, 8.655], [8.111, 5.044, 6.665], [3.501, 2.99, 6.226], [4.367, 2.756, 9.259], [4.866, 2.257, 6.716], [10.266, 2.759, 10.876], [2.849, 6.98, 5.869], [8.678, 4.494, 11.933], [3.508, 9.333, 8.55], [3.264, 0.193, 7.656], [6.653, 6.576, 8.206], [2.259, 8.384, 8.087], [7.296, 7.827, 10.882], [3.813, 5.245, 12.37], [10.334, 4.742, 14.999], [3.349, 9.371, 11.594], [0.204, 7.961, 6.574], [2.628, 4.089, 10.362], [7.658, 2.307, 10.792], [5.862, 6.699, 12.913], [5.592, 2.522, 16.234], [7.47, 4.335, 15.135], [8.663, 4.085, 9.201], [6.892, 0.967, 10.355], [3.362, 9.815, 10.048], [1.853, 3.718, 12.911], [5.816, 7.449, 11.447], [1.839, 1.849, 9.455], [0.086, 7.235, 14.107], [9.102, 10.183, 6.779], [2.8, 1.732, 5.444], [9.939, 0.973, 9.008], [10.3, 7.979, 23.13], [1.8, 2.519, 19.184], [8.611, 10.312, 19.888], [6.8, 2.732, 23.132], [3.412, 4.803, 17.837], [1.553, 4.025, 23.504], [3.3, 1.256, 21.742], [5.133, 5.167, 19.88], [10.299, 9.231, 21.546], [3.3, 2.73, 23.13], [3.407, 9.096, 19.334], [10.256, 8.878, 19.418], [3.001, 10.124, 17.621], [8.509, 6.241, 18.1], [8.55, 1.586, 23.556], [3.3, 6.507, 21.744], [6.801, 6.506, 21.744], [8.549, 9.275, 23.504], [8.551, 5.394, 22.031], [10.199, 1.97, 18.043], [10.301, 6.509, 21.74], [1.549, 1.584, 23.554], [1.442, 0.851, 17.983], [1.51, 2.092, 16.141], [8.266, 7.896, 19.285], [10.204, 3.524, 19.428], [3.3, 7.98, 23.131], [5.05, 1.584, 23.556], [10.488, 9.874, 17.635], [6.898, 10.413, 17.733], [10.3, 1.258, 21.744], [5.001, 10.328, 19.957], [10.067, 4.57, 17.723], [5.051, 6.834, 23.556], [10.134, 2.99, 16.171], [6.799, 9.23, 21.548], [10.299, 3.981, 21.55], [10.318, 7.076, 18.448], [5.036, 6.299, 18.193], [6.202, 0.063, 15.748], [6.802, 7.979, 23.131], [1.726, 7.908, 19.624], [5.148, 8.965, 15.734], [5.046, 4.025, 23.505], [8.547, 4.026, 23.506], [9.069, 6.859, 16.132], [6.8, 1.257, 21.744], [3.388, 7.414, 17.805], [8.553, 6.834, 23.556], [5.05, 0.144, 22.031], [8.521, 5.084, 19.848], [1.495, 10.403, 19.852], [3.3, 3.98, 21.546], [3.382, 3.645, 19.51], [6.748, 9.292, 19.396], [1.549, 0.144, 22.029], [1.516, 5.011, 19.862], [5.05, 5.394, 22.032], [5.05, 9.274, 23.504], [8.549, 0.145, 22.031], [6.8, 3.979, 21.548], [5.188, 7.889, 19.418], [6.724, 3.563, 19.559], [1.548, 9.275, 23.502], [8.142, 2.317, 16.677], [8.386, 2.531, 19.634], [3.3, 9.229, 21.547], [10.3, 2.73, 23.132], [1.667, 6.342, 18.307], [1.549, 5.395, 22.032], [1.549, 6.834, 23.556], [7.663, 9.542, 15.016], [8.469, 1.052, 18.268], [5.709, 0.712, 11.411], [1.314, 6.57, 16.292], [9.744, 9.168, 15.344], [4.741, 5.448, 15.014], [9.693, 2.321, 14.385], [1.002, 1.651, 13.436], [6.819, 7.35, 15.174], [6.822, 4.415, 17.702], [5.355, 0.971, 14.061], [1.497, 6.289, 12.738], [3.68, 3.582, 15.795], [6.694, 6.942, 17.377], [5.023, 2.583, 19.372], [8.792, 3.996, 13.77], [3.053, 8.391, 15.77]]}, "structure_after_r2SCAN": {"cell_angstrom": [10.5, 10.5, 29.0], "elements": "O O Si O O O O O O O Si O O O Si Si O O Si Si O O Si Si O O Si O Si Si O Si Si Si Si Si O Si Si O Si O Si O O O O O Si O O O O O O Si O O O O O O O Si O O Si O O O O O Hf O O Hf O O O O O Hf Hf Hf O Hf O O O O Hf O O O Hf O O Hf Hf O O O O O O O Hf O O O Hf Hf Hf O O O O O O O O Hf O O O Hf Hf Hf O Hf O Hf O O Hf O O O O Hf Hf Hf O O Mg O O Ca O O Ca Ca O O Ca Ca O O Mg Ca", "tags": "0101110100101101000010010111110001110000000001010000111101111101111110002112122122111122222122111122112112122111211221212211211212222112112212211111111111111111", "positions_angstrom": [[8.918, 8.432, 8.622], [3.34, 0.131, 12.535], [9.775, 1.052, 7.389], [7.902, 10.218, 10.32], [0.364, 9.897, 13.519], [4.756, 8.623, 11.741], [4.837, 8.443, 8.22], [9.792, 8.631, 11.171], [6.283, 1.078, 8.836], [0.777, 1.049, 6.801], [4.317, 6.163, 13.57], [5.702, 6.305, 5.792], [0.675, 0.397, 11.259], [5.039, 6.612, 10.232], [7.134, 6.383, 6.664], [6.67, 3.442, 16.108], [3.78, 4.45, 5.537], [2.109, 9.531, 5.676], [1.842, 8.138, 6.518], [5.511, 2.351, 8.19], [3.13, 7.24, 13.608], [2.535, 3.349, 7.491], [4.111, 5.93, 6.188], [8.764, 3.491, 10.704], [6.579, 3.515, 7.968], [1.852, 8.578, 11.715], [0.424, 1.514, 10.135], [4.028, 2.569, 12.071], [0.449, 9.444, 11.995], [8.478, 8.729, 10.193], [4.159, 5.885, 7.812], [8.142, 3.76, 7.69], [2.794, 3.078, 9.06], [10.204, 6.312, 15.147], [4.664, 1.149, 12.516], [3.063, 3.839, 11.883], [8.94, 2.442, 7.089], [2.239, 0.499, 6.374], [9.228, 8.556, 7.032], [8.087, 7.658, 6.262], [5.133, 6.892, 8.655], [8.111, 5.044, 6.665], [3.501, 2.99, 6.226], [4.367, 2.756, 9.259], [4.866, 2.257, 6.716], [10.25, 2.77, 10.874], [2.849, 6.98, 5.869], [8.62, 4.574, 11.826], [3.508, 9.333, 8.55], [3.264, 0.193, 7.656], [6.653, 6.576, 8.206], [2.259, 8.384, 8.087], [7.279, 7.811, 10.866], [3.872, 5.158, 12.351], [10.101, 4.733, 14.794], [3.322, 9.326, 11.575], [0.204, 7.961, 6.574], [2.584, 4.138, 10.311], [7.652, 2.293, 10.797], [5.797, 6.694, 12.895], [5.294, 2.609, 16.083], [7.185, 4.34, 14.897], [8.663, 4.085, 9.201], [6.887, 0.955, 10.348], [3.342, 9.816, 10.039], [1.821, 3.762, 12.891], [5.8, 7.431, 11.427], [1.841, 1.854, 9.48], [-0.158, 7.184, 13.8], [9.102, 10.183, 6.779], [2.8, 1.732, 5.444], [9.939, 0.973, 9.008], [10.048, 7.968, 22.867], [1.576, 2.513, 18.924], [8.368, 10.3, 19.641], [6.548, 2.72, 22.869], [3.126, 4.804, 17.574], [1.301, 4.013, 23.241], [3.048, 1.245, 21.48], [4.871, 5.169, 19.596], [10.046, 9.219, 21.283], [3.048, 2.719, 22.867], [3.172, 9.07, 19.072], [10.008, 8.872, 19.179], [2.737, 10.108, 17.355], [8.277, 6.256, 17.878], [8.298, 1.574, 23.294], [3.048, 6.496, 21.482], [6.549, 6.495, 21.481], [8.296, 9.263, 23.241], [8.298, 5.382, 21.769], [9.954, 1.966, 17.812], [10.049, 6.497, 21.478], [1.297, 1.572, 23.292], [1.195, 0.84, 17.761], [1.253, 2.1, 15.877], [8.055, 7.873, 19.108], [9.961, 3.531, 19.192], [3.048, 7.969, 22.869], [4.798, 1.573, 23.293], [10.225, 9.885, 17.397], [6.678, 10.407, 17.533], [10.047, 1.246, 21.481], [4.755, 10.297, 19.686], [9.828, 4.578, 17.485], [4.798, 6.823, 23.293], [9.868, 2.991, 15.975], [6.547, 9.218, 21.285], [10.047, 3.97, 21.287], [10.083, 7.103, 18.164], [4.798, 6.283, 17.876], [6.049, 0.114, 15.573], [6.549, 7.968, 22.868], [1.488, 7.892, 19.369], [4.958, 9.052, 15.461], [4.794, 4.013, 23.242], [8.294, 4.015, 23.243], [8.837, 6.87, 15.874], [6.548, 1.246, 21.482], [3.151, 7.418, 17.524], [8.3, 6.822, 23.294], [4.798, 0.132, 21.768], [8.29, 5.082, 19.597], [1.235, 10.399, 19.595], [3.048, 3.969, 21.284], [3.144, 3.652, 19.255], [6.499, 9.236, 19.153], [1.297, 0.133, 21.766], [1.26, 5.013, 19.6], [4.798, 5.383, 21.769], [4.797, 9.263, 23.242], [8.296, 0.134, 21.768], [6.548, 3.968, 21.286], [4.928, 7.853, 19.153], [6.471, 3.566, 19.301], [1.296, 9.263, 23.24], [7.856, 2.346, 16.466], [8.132, 2.54, 19.388], [3.048, 9.217, 21.284], [10.048, 2.719, 22.869], [1.425, 6.35, 18.04], [1.297, 5.383, 21.769], [1.297, 6.822, 23.294], [7.528, 9.608, 14.861], [8.231, 1.046, 18.062], [5.668, 0.68, 11.344], [1.061, 6.615, 16.014], [9.592, 9.162, 15.215], [4.568, 5.593, 15.046], [9.445, 2.313, 14.187], [0.869, 1.7, 13.437], [6.669, 7.452, 15.012], [6.583, 4.493, 17.466], [5.336, 1.122, 13.929], [1.352, 6.221, 12.578], [3.391, 3.628, 15.582], [6.485, 7.04, 17.186], [4.779, 2.585, 19.121], [8.556, 4.009, 13.619], [2.856, 8.462, 15.527]]}, "run_times": ["melt and quench of 2 cells with the learned potential PET-MAD, 64 runs (160 atoms): 1,933 to 5,438 s each on 4 vCPUs (AMD EPYC, Intel Xeon).", "r²SCAN relaxation, 127 runs (160 atoms): 93 to 488 s each on 16 vCPUs (AMD EPYC, Intel Xeon).", "HSE06 single point, 4 runs (160 atoms): 426 to 916 s each on 16 vCPUs (AMD EPYC, Intel Xeon)."]}